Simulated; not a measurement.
{"formula": "BaZnMo2O8", "space_group": "P-3m1", "property": "orbital make-up of the electronic states", "method": {"name": "r²SCAN, with Löwdin's projections of the states", "program": "our DFT code", "known_error": "In our tests on 61 crystals, our DFT code and VASP agreed within 0.05 eV on a centre and 1 point on a share nine times in ten, but another choice of orbitals often changes a share by 10 to 60% of itself, and typically moves a centre by 0.1 eV, or by 0.3 for an early metal's d and 0.7 for a metal's p."}, "notes": ["Our DFT code projects the states on free atoms' orbitals, made orthogonal by Löwdin's method, and our own script averages over energy, so counts and shares are approximate.", "A shell's centre is the mean energy of the middle 80% of its filled states, over all its element's atoms, and its marks are the means around their 10% and 90% points. Its count includes its share of the bonds, so a formally empty shell has one too.", "What a shell has below the lowest energy that is counted, as in the 2s bands of N, O and F, is left out, so its count can be short.", "In our tests against measurement (in arXiv:1505.05245 and arXiv:2007.11150), r²SCAN put the d states of Zn and Cd 1.6 to 3.2 eV too high.", "Energies are from the valence-band top, and states are counted down to −12 eV, or −17 for Ba 5p and Zn 3d. A shell may have gaps between its marks, so its centre is a mean and needn't be a level. Weight in a distant band can pull a mark far out, and the centre too.", "The shares of the highest filled and the lowest empty state are means over any states that are degenerate with them. Those within 0.3 eV can differ, since a flatter band nearby can outweigh that state.", "The rest of the states lies in shells that aren't named, such as most elements' outer s, or in no orbital, as between the atoms. Most metals' empty p shells aren't projected on, so their neighbours' counts and shares take in part of that weight.", "The empty d shell of Ba is projected on for the shares, and not for the counts.", "The d shell of Ba is wide enough to take in part of the neighbours' states, so its weight in the filled states can be too high.", "These states are calculated without spin–orbit coupling, which would split Ba 5p.", "The remaining notes are on the crystal's structure and ground state.", "In a wide-gap oxide of Ti, V, Nb, Ta, Mo or W, the gap in r²SCAN is typically 0 to 15% below the measured edge of absorption, by our tests."], "structure": {"cell": {"a": 5.728, "c": 7.118}, "sites": [["Ba", "1a", 0, 0, 0], ["Zn", "1b", 0, 0, 0.5], ["Mo", "2d", "1/3", "2/3", 0.2471], ["O", "2d", "1/3", "2/3", 0.0014], ["O", "6i", 0.1626, 0.8374, 0.3195]], "relaxed_in": "r²SCAN", "starting_structure": "a calculated one from the Alexandria database"}, "values": {"filled_shells": {"Ba 5p": {"electrons_per_atom": 5.9, "centre_eV": -10.25, "lower_mark_eV": -10.3, "upper_mark_eV": -9.5}, "Zn 3d": {"electrons_per_atom": 9.9, "centre_eV": -3.43, "lower_mark_eV": -4.8, "upper_mark_eV": -1.1}, "Mo 4d": {"electrons_per_atom": 3.4, "centre_eV": -3.5, "lower_mark_eV": -4.7, "upper_mark_eV": -2.3}, "O 2p": {"electrons_per_atom": 4.9, "centre_eV": -1.87, "lower_mark_eV": -4.4, "upper_mark_eV": -0.4}}, "shares_within_0.3_eV_of_the_valence_band_top_percent": {"O 2p": 83, "Zn 3d": 13, "Mo 4d": 1, "the rest": 3}, "shares_within_0.3_eV_of_the_conduction_band_bottom_percent": {"Mo 4d": 55, "O 2p": 36, "Ba 5d": 1, "the rest": 7}, "shares_of_the_highest_filled_state_percent": {"O 2p": 82, "Zn 3d": 15, "Mo 4d": 1, "the rest": 3}, "shares_of_the_lowest_empty_state_percent": {"Mo 4d": 54, "O 2p": 34, "Ba 5d": 1, "the rest": 11}}, "ground_state": {"method": "r²SCAN", "program": "our DFT code", "energy_above_hull_meV_per_atom": 33, "magnetic_order": "none"}, "notes_on_the_results": {"notes": ["The highest energy at which Ba 5p holds most of the states is −10.05 eV, and the next band begins 4.80 eV above that."]}, "run_times": {"this_property": ["Our DFT code, r²SCAN single point with density of states, 2 runs (12 atoms, 100 k-points, 968-point k-mesh for the density of states): 13 to 18 s each on 16 vCPUs.", "Of these, the runs added for the analysis of the shells (methods run: r²SCAN) used 4.8 vCPU-minutes.", "Of these, the runs added for the analysis of the band edges (methods run: r²SCAN) used 3.5 vCPU-minutes.", "A calculation may also rest on runs that weren't added for it."]}}